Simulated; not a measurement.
{"formula": "LiBiO2", "space_group": "P4/nmm", "property": "large polarons", "method": {"name": "r²SCAN+rVV10, by Fröhlich's model and Feynman's solution of it, from the band masses, the Born charges and the vibrations at Γ, with the response to a field in r²SCAN", "program": "dft", "known_error": "In our tests on six simple semiconductors and halides, the electrons' coupling lay within 20% of the value that follows from measurements in five (listed by Devreese, arXiv:cond-mat/0004497) and was half of it in CuCl (whose measured phonon we took from memory), and holes, edges of d or f bands and compounds of Pb, Bi or Po weren't tested."}, "notes": ["The values leave out spin–orbit coupling.", "The remaining notes are on the crystal's structure and ground state.", "A real form can lie above another if it is made at high pressure or temperature. DFT can also misrank two forms, as r²SCAN puts rutile above anatase, and hcp Co above bcc.", "The gap in r²SCAN+rVV10 is typically 20 to 30% too narrow, by our tests.", "With spin–orbit coupling a gap in r²SCAN+rVV10 is usually too narrow, so it needn't be nearer the real one than the gap without."], "structure": {"origin_choice": 2, "cell": {"a": 3.431, "c": 9.322}, "sites": [["Li", "2a", 0.75, 0.25, 0], ["Bi", "2c", 0.25, 0.25, 0.3125], ["O", "2c", 0.25, 0.25, 0.0955], ["O", "2c", 0.25, 0.25, 0.6861]], "relaxed_in": "r²SCAN+rVV10", "starting_structure": "a calculated one from the Materials Project"}, "values": {"electron_frohlich_coupling": null, "electron_polaron_binding_meV": null, "electron_polaron_mass_m_e": null, "hole_frohlich_coupling": null, "hole_polaron_binding_meV": null, "hole_polaron_mass_m_e": null, "mean_longitudinal_polar_phonon_meV": null}, "ground_state": {"method": "r²SCAN+rVV10", "program": "dft", "energy_above_hull_meV_per_atom": 61, "magnetic_order": "none"}, "notes_on_the_results": {"notes": ["A vibration at Γ is imaginary, at 181i cm⁻¹, so the crystal would distort. That vibration's kinetic energy is 92% O. The model can't be solved with that vibration. ε∞, which doesn't depend on the vibrations, is 6.90.", "The remaining notes are on the crystal's structure and ground state.", "The crystal lies 61 meV per atom above another structure of this formula, one from the Materials Project in space group C2/c."]}, "run_times": {"this_property": ["r²SCAN+rVV10 finite-difference Γ-point phonons with their ground state (8 atoms, 196 k-points): 26 s on 16 vCPUs (Intel Xeon).", "r²SCAN DFPT permittivity and Born charges with their ground state (8 atoms, 196 k-points, 980-point k-mesh for the density and further k-points of its own for the field's response): 33 s on 16 vCPUs (Intel Xeon).", "r²SCAN+rVV10 single point with band energies, 2 runs (8 atoms, 100 k-points, bands at 197 k-points): 5 to 10 s each on 16 vCPUs (Intel Xeon).", "r²SCAN+rVV10 single point with band energies, 2 runs (8 atoms, 100 k-points, bands at 1 k-point): 6 to 7 s each on 4 vCPUs (Intel Xeon).", "Together these used 21 vCPU-minutes."]}}